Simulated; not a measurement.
{"formula": "HfCoSb", "space_group": "F-43m", "property": "lattice thermal conductivity", "of": {"temperature_K": 300}, "method": {"name": "the phonons' Boltzmann equation with three-phonon, four-phonon and isotope scattering, and wave-like tunnelling between branches, on forces from r²SCAN", "program": "The DFT code, phono3py 4.13 and FourPhonon 1.3, with our own scripts for the force constants", "known_error": "In our test of r²SCAN near 300 K on 44 crystals that are bonded in three dimensions, it lay typically 13% above single crystals' measured values and 50% above polycrystals', and one in ten was off by a factor of 2."}, "notes": ["The conductivity is a mean over directions, for the perfect lattice as it is at 0 K, whether or not that survives to this temperature.", "The force constants were fitted to the forces in 78 randomly displaced supercells, with Born charges found by perturbation theory with r²SCAN.", "The strongest bonds set the cubic forces' share, which says little of a loosely held atom.", "The carriers' medians are weighted by the heat that each mode carries, and that of the free path needn't be the product of the other two. These medians follow whichever modes still carry the heat, so more scattering can raise them.", "Branches are counted from the lowest at each wavevector.", "The phonons' mesh has 4,913 wavevectors, and a listed mode's share of the heat is that of all its equivalent wavevectors together. The modes nearest Γ also stand for the longer waves that the mesh misses, so their shares, and those of the lowest frequencies, depend on the mesh.", "The grains' walls are taken to scatter every phonon.", "The crystal is taken as perfectly ordered, and any mixing of its elements on one kind of site, as in a solid solution, would usually lower the conductivity, and greatly if their masses differ widely.", "Wavevectors q are in the reciprocal axes of the conventional cell.", "The values leave out spin–orbit coupling.", "The remaining notes are on the crystal's structure and ground state.", "The gap in r²SCAN is typically 20 to 30% too narrow, by our tests."], "structure": {"cell": {"a": 6.028}, "sites": [["Hf", "4a", 0, 0, 0], ["Co", "4c", 0.25, 0.25, 0.25], ["Sb", "4b", 0.5, 0.5, 0.5]], "relaxed_in": "r²SCAN", "starting_structure": "a calculated one from the Open Quantum Materials Database"}, "values": {"conductivity_W_per_m_K": 22, "isotopically_pure_conductivity_W_per_m_K": 22, "conductivity_in_100_nm_grains_W_per_m_K": 13, "frequency_below_which_heat_is_carried_in_100_nm_grains_cm-1": {"50%": 99, "90%": 173}, "percent_of_heat_by_the_lowest_three_branches_in_100_nm_grains": 78, "lattice_thermal_diffusivity_mm2_per_s": 10, "isochoric_heat_capacity_MJ_per_m3_K": 2.13, "heat_carriers": {"median_free_path_nm": 63, "median_speed_km_per_s": 2.7, "median_lifetime_ps": 21, "percent_of_heat_capacity_that_carries_half_the_heat": 3.7}, "frequency_below_which_heat_is_carried_cm-1": {"50%": 84, "90%": 165}, "percent_of_heat_by_frequency_cm-1": {"0 to 20": 8, "20 to 40": 10, "40 to 60": 12, "60 to 80": 17, "80 to 100": 18, "100 to 120": 17, "120 to 140": 4, "140 to 160": 2, "160 to 180": 8, "over 180": 4}, "percent_of_heat_by_branch": {"1": 25, "2": 31, "3": 29, "4": 7, "5": 3, "6": 2, "7 to 9": 1}, "modes_that_carry_the_most_heat": [{"branch": 1, "at": "q = (2/17, 0, 0)", "equivalent_wavevectors": 6, "frequency_cm-1": 18, "speed_km_per_s": 2.7, "lifetime_ps": 550, "percent_of_heat": 2.8}, {"branch": 2, "at": "q = (2/17, 0, 0)", "equivalent_wavevectors": 6, "frequency_cm-1": 18, "speed_km_per_s": 2.7, "lifetime_ps": 550, "percent_of_heat": 2.8}, {"branch": 3, "at": "q = (1/17, 1/17, 1/17)", "equivalent_wavevectors": 8, "frequency_cm-1": 28, "speed_km_per_s": 4.8, "lifetime_ps": 110, "percent_of_heat": 2.6}, {"branch": 3, "at": "q = (3/17, 1/17, 1/17)", "equivalent_wavevectors": 24, "frequency_cm-1": 54, "speed_km_per_s": 4.9, "lifetime_ps": 48, "percent_of_heat": 2.5}, {"branch": 3, "at": "q = (2/17, 0, 0)", "equivalent_wavevectors": 6, "frequency_cm-1": 34, "speed_km_per_s": 5.2, "lifetime_ps": 110, "percent_of_heat": 2.1}, {"branch": 3, "at": "q = (3/17, 3/17, 1/17)", "equivalent_wavevectors": 24, "frequency_cm-1": 68, "speed_km_per_s": 4.5, "lifetime_ps": 35, "percent_of_heat": 1.4}, {"branch": 3, "at": "q = (5/17, 3/17, 1/17)", "equivalent_wavevectors": 48, "frequency_cm-1": 92, "speed_km_per_s": 4.2, "lifetime_ps": 20, "percent_of_heat": 1.4}, {"branch": 3, "at": "q = (4/17, 2/17, 0)", "equivalent_wavevectors": 24, "frequency_cm-1": 72, "speed_km_per_s": 4.7, "lifetime_ps": 29, "percent_of_heat": 1.2}], "heat_capacity_weighted_anharmonic_linewidth_percent_of_frequency": 0.49, "cubic_forces_at_classical_thermal_displacements_percent_of_harmonic": 11, "four_phonon_percent_of_heat_carrying_phonons_scattering": 3, "tunnelling_percent_of_conductivity": 0}, "measured": ["The measured thermal conductivity of the lattice is 11.9 W/(m K), less the electrons' share (assessed by Gurunathan et al., arXiv:2205.01520, 2022).", "Another published value of the thermal conductivity of the lattice is 17 W/(m K), at 300 K (quoted by Toher et al., arXiv:1407.7789, 2014).", "Defects scatter too, so a real sample's value tends to lie below a perfect crystal's.", "Measured: thermal conductivity 12 W/(m K) (half-Heusler, 298 K).", "Measured: thermal conductivity 14.5 W/(m K) (polycrystal, 300 K, laser flash).", "Measured: thermal conductivity 12 W/(m K) (polycrystal, 300 K, measured total)."], "ground_state": {"method": "r²SCAN", "program": "dft", "energy_above_hull_meV_per_atom": 0, "magnetic_order": "none"}, "notes_on_the_results": {"notes": ["The conductivity would be 4% higher without four-phonon scattering, and 2% lower in the relaxation-time approximation.", "Our own correction for the longest sound waves, which phono3py's mesh samples poorly, gives 6% of the conductivity.", "By the fitted force constants, the lowest optical mode at Γ is 179 cm⁻¹, with 53% of its kinetic energy on Sb and 45% on Hf; and the lowest mode of the waves that double the cell, at X, is 89 cm⁻¹, moving the atoms mostly along the wavevector, with 66% of its kinetic energy on Hf and 34% on Sb. A mode can be low because its atoms are heavy, so these shares needn't show which atom is held most loosely.", "A separate calculation of its harmonic spectrum, by frozen waves, found no imaginary mode at its own wavevectors."]}, "run_times": {"this_property": ["Drawing of randomly displaced supercells: 1 s on 4 vCPUs (AMD EPYC).", "r²SCAN single point, 76 runs: from 22 s (18 atoms, 18 k-points) to 52 s (30 atoms, 16 k-points) on 4 vCPUs (AMD EPYC), summing to 44 min.", "r²SCAN single point, 6 runs (30 atoms): from 15 s (18 k-points) to 41 s (48 k-points) on 16 vCPUs (AMD EPYC), summing to 2.8 min.", "r²SCAN DFPT permittivity and Born charges with their ground state (3 atoms, 7×7×7 k-mesh, further k-points of its own for the field's response): 12 s on 4 vCPUs (AMD EPYC).", "phono3py and FourPhonon, phonon Boltzmann transport with three-phonon scattering and randomly sampled four-phonon processes, after a fit of force constants to given forces (3 atoms, 4,913 three-phonon q-points): 1.8 min on 16 vCPUs (AMD EPYC).", "Together these used 4.2 vCPU-hours."]}}